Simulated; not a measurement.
{"formula": "Ti3RhZn2", "space_group": "P4mm", "property": "electric field gradients and quadrupole couplings", "method": {"name": "r²SCAN", "program": "dft", "known_error": "In our tests on 74 crystals, none a known magnet or with a U, 83 quadrupole couplings lay typically 10% from the measured ones, but small ones can be far off, and in four salts with nearly degenerate d orbitals Fe's Mössbauer splittings were mostly 1.6 to 3 times too large."}, "notes": ["The gradients are for atoms at rest. Vzz is the tensor's principal value of largest size. A coupling is the size of eQVzz/h, for the isotope's tabulated quadrupole moment Q (Stone, IAEA, INDC(NDS)-0833, 2021). A site's number counts its element's sites in the structure's order.", "The gradients are those of the magnetic state, whose order, uneven filling of the orbitals or slight distortion can give a site a gradient or an asymmetry that the structure's symmetry forbids. Where it makes a site's atoms differ, the largest is given. An NQR line leaves out the hyperfine field of that order, which would split it."], "caution": "Some of these results are doubtful; see the notes after them.", "structure": {"cell": {"a": 3.14, "c": 9.252}, "sites": [["Ti", "1a", 0, 0, 0], ["Ti", "1a", 0, 0, 0.3436], ["Ti", "1b", 0.5, 0.5, 0.5263], ["Rh", "1b", 0.5, 0.5, 0.8552], ["Zn", "1a", 0, 0, 0.6963], ["Zn", "1b", 0.5, 0.5, 0.1722]], "relaxed_in": "r²SCAN", "starting_structure": "a calculated one from the Open Quantum Materials Database"}, "values": {"sites": {"Ti1": {"Vzz_1e21_V_per_m2": 0.67, "asymmetry": 0.0, "isotope": "49Ti", "quadrupole_coupling_size_MHz": 4.01, "highest_NQR_line_MHz": 0.86}, "Ti2": {"Vzz_1e21_V_per_m2": 0.6, "asymmetry": 0.0, "isotope": "49Ti", "quadrupole_coupling_size_MHz": 3.61, "highest_NQR_line_MHz": 0.773}, "Ti3": {"Vzz_1e21_V_per_m2": 0.76, "asymmetry": 0.0, "isotope": "49Ti", "quadrupole_coupling_size_MHz": 4.53, "highest_NQR_line_MHz": 0.971}, "Rh": {"Vzz_1e21_V_per_m2": -9.36, "asymmetry": 0.0}, "Zn1": {"Vzz_1e21_V_per_m2": -3.51, "asymmetry": 0.0, "Vzz_axis": "along c (towards a neighbouring Ti)", "isotope": "67Zn", "quadrupole_coupling_size_MHz": 10.3, "highest_NQR_line_MHz": 3.1}, "Zn2": {"Vzz_1e21_V_per_m2": -0.92, "asymmetry": 0.0, "Vzz_axis": "along c (towards a neighbouring Rh)", "isotope": "67Zn", "quadrupole_coupling_size_MHz": 2.71, "highest_NQR_line_MHz": 0.814}}}, "ground_state": {"method": "r²SCAN", "program": "dft", "energy_above_hull_meV_per_atom": 68, "magnetic_order": "antiferromagnetic", "kind_of_order_is_decided_in_this_method": false}, "notes_on_the_results": {"notes": ["At Ti1, Ti2, Ti3 and Rh, a coarser mesh of k-points may change the gradient by up to a quarter, or by 0.04 × 10²¹ V/m² where it is small.", "The remaining notes are on the crystal's structure and ground state.", "The magnetic order is undecided, since the lowest states are too close to rank with confidence. Only some starts reach its moments, and DFT often gives such a metal moments that the real one lacks, so this one's may not be real."]}, "run_times": {"this_property": ["r²SCAN single point with electric field gradients, 2 runs (12 atoms, spin-polarised): 35 s (486 k-points) and 50 s (980 k-points) on 16 vCPUs (AMD EPYC)."]}}